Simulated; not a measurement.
{"material": "amorphous Zr₀.₈Hf₀.₂O₂ on Si", "family": "amorphous insulators on silicon, germanium and other cubic channels", "design": {"channel": "Si", "host": "Zr", "guest": "Hf", "share": 0.2, "nitrogen": 0}, "what": "one periodic stack of amorphous Zr₀.₈Hf₀.₂O₂ and Si(001), with two interfaces", "formula": "Hf7Zr28O86Si88", "method": "A stack is periodic, with two abrupt interfaces on Si(001), and has no native oxide, interlayer, hydrogen or fixed charge. The insulator has just enough extra anions to take the electrons of the faces' cut bonds. The insulator was melted and quenched between the faces by the learned potential PET-MAD, with every mass set to 25 u, under restraints that keep the channel whole, its back bonds free of anions, the anions apart and the film unpolarised. Then r²SCAN relaxed it for up to about eight steps at one k-point, with the channel's inner planes held, and lined up the two sides by the potentials at their atoms. The insulator's edges are medians over 6 cells of the glass alone, which PET-MAD quenched and r²SCAN relaxed. They are from PBE0 with 1/ε∞ of exact exchange, in one snapshot of PET-MAD's zero-point and 300 K vibrations. The channel's edges are HSE06's at r²SCAN's lattice, with the valence edge raised as spin–orbit coupling raises r²SCAN's. The code is our DFT code, but for the channel's lattice and spin–orbit shift and the glass's ε∞, which are VASP's.", "check_against_measurements": {"summary": "This method failed its check, against internal photoemission from one group on 12 channels and photoemission from seven groups on silicon. Between channels, a change in the insulator's conduction edge over the channel's valence edge was 0.68 eV off (root mean square), where 0.5 was allowed and predicting no change gives 0.70. A change of insulator was 0.69 eV off for electrons, against 0.64, and 0.87 for holes, against 0.92. Without silica, both were about twice as far off as predicting no change. Against internal photoemission, the conduction edges of insulators other than silica lay 0.5 eV too low on silicon, on average, and 0.5 eV too high on germanium. Barriers for holes were 0.7 eV too high on average, and Al₂O₃'s and HfO₂'s on silicon 0.9 to 2.3 eV too high. Nine of the alloy channels weren't compared, SiGe among them. The channel's gap, which the barrier for electrons subtracts, is unchecked, as are the density, the permittivity and the bonds.", "properties": {}}, "caveats": ["The potential feels no long-range field, and it sets where the ions near the interface end up, and so the interface's dipole. Melting eight pairs again in r²SCAN moved their mean barriers by up to 0.7 eV, and the standard errors leave that out.", "A stack has a gap if r²SCAN gives it over 0.3 eV at its one k-point. The others are averaged in, and the mean is unsound if they are the majority.", "By our own rule, a cell is partly crystallised if its cations' strongest Bragg peak is over half a perfect crystal's. Glassy ones have 0.15 to 0.4 of it, and some lie between.", "The hybrid's gaps of these glasses can miss those of real films by about 2 eV either way. Silica's is 9.9 eV against a measured 8.9 (Afanas'ev and Stesmans, 2000)."], "why_null": "On silicon, melts by this potential put the conduction edges of Al₂O₃, AlN and ZrO₂ 0.9 to 1.7 eV below those from internal photoemission, so such melts' barriers are left null where the cations are mostly Al or mostly Zr.", "against_photoemission": "This very pair wasn't compared. In the check's ZrO₂ on Si, the insulator's conduction edge over the channel's valence edge is 0.57 eV below the median of 3 series of measurements (whose values span 1.0 eV), and the barrier for holes is 0.30 eV above the median of 3 series of measurements (whose values span 0.6 eV). This design may miss by another amount.", "this_stack": {"electron_barrier_ev": null, "hole_barrier_ev": null, "r2scan_gap_at_one_k_point_ev": 1.234}, "mean_of_all_stacks": {"electron_barrier_ev": null, "hole_barrier_ev": null, "percent_with_a_gap": 100.0}, "partly_crystallised": false, "strongest_bragg_peak_of_the_cations": 0.292, "mean_atom_of_the_channel_faces": {"bonds_to_insulator_anions": 2.0, "bonds_to_insulator_cations": 0.0, "bonds_along_the_face": 0.0, "share_with_under_four_bonds": 0.0}, "largest_force_left_ev_angstrom": 0.105, "quench_ps": 14.1, "structure_from_learned_potential": {"lattice_angstrom": [[10.88, 0.0, 0.0], [0.0, 10.88, 0.0], [0.0, 0.0, 29.392]], "sites_fractional": [["Si", 0.9811, 0.9685, 0.4616], ["Si", 0.2765, 0.2808, 0.4647], ["Si", 0.9636, 0.4921, 0.4609], ["Si", 0.2807, 0.7666, 0.4671], ["Si", 0.4897, 0.9735, 0.4676], ["Si", 0.7725, 0.2725, 0.4611], ["Si", 0.4992, 0.4774, 0.4655], ["Si", 0.7644, 0.7732, 0.4591], ["Si", 0.1278, 0.3867, 0.42], ["Si", 0.3769, 0.123, 0.4224], ["Si", 0.1315, 0.8666, 0.4187], ["Si", 0.3859, 0.6249, 0.4204], ["Si", 0.63, 0.3741, 0.4149], ["Si", 0.8798, 0.1226, 0.4182], ["Si", 0.6229, 0.8796, 0.4147], ["Si", 0.8666, 0.6287, 0.4124], ["Si", 0.0054, 0.253, 0.3725], ["Si", 0.2508, 0.0013, 0.3728], ["Si", 0.0035, 0.7496, 0.3701], ["Si", 0.2535, 0.5056, 0.372], ["Si", 0.4985, 0.246, 0.3719], ["Si", 0.751, 0.0045, 0.3702], ["Si", 0.5018, 0.7488, 0.3704], ["Si", 0.7471, 0.5006, 0.368], ["Si", 0.125, 0.125, 0.3239], ["Si", 0.375, 0.375, 0.3239], ["Si", 0.125, 0.625, 0.3239], ["Si", 0.375, 0.875, 0.3239], ["Si", 0.625, 0.125, 0.3239], ["Si", 0.875, 0.375, 0.3239], ["Si", 0.625, 0.625, 0.3239], ["Si", 0.875, 0.875, 0.3239], ["Si", 0.0, 0.0, 0.2776], ["Si", 0.25, 0.25, 0.2776], ["Si", 0.0, 0.5, 0.2776], ["Si", 0.25, 0.75, 0.2776], ["Si", 0.5, 0.0, 0.2776], ["Si", 0.75, 0.25, 0.2776], ["Si", 0.5, 0.5, 0.2776], ["Si", 0.75, 0.75, 0.2776], ["Si", 0.125, 0.375, 0.2313], ["Si", 0.375, 0.125, 0.2313], ["Si", 0.125, 0.875, 0.2313], ["Si", 0.375, 0.625, 0.2313], ["Si", 0.625, 0.375, 0.2313], ["Si", 0.875, 0.125, 0.2313], ["Si", 0.625, 0.875, 0.2313], ["Si", 0.875, 0.625, 0.2313], ["Si", 0.0, 0.25, 0.1851], ["Si", 0.25, 0.0, 0.1851], ["Si", 0.0, 0.75, 0.1851], ["Si", 0.25, 0.5, 0.1851], ["Si", 0.5, 0.25, 0.1851], ["Si", 0.75, 0.0, 0.1851], ["Si", 0.5, 0.75, 0.1851], ["Si", 0.75, 0.5, 0.1851], ["Si", 0.125, 0.125, 0.1388], ["Si", 0.375, 0.375, 0.1388], ["Si", 0.125, 0.625, 0.1388], ["Si", 0.375, 0.875, 0.1388], ["Si", 0.625, 0.125, 0.1388], ["Si", 0.875, 0.375, 0.1388], ["Si", 0.625, 0.625, 0.1388], ["Si", 0.875, 0.875, 0.1388], ["Si", 0.9967, 0.0025, 0.0903], ["Si", 0.2442, 0.2561, 0.0915], ["Si", 0.9997, 0.5019, 0.0916], ["Si", 0.2474, 0.7505, 0.0912], ["Si", 0.4968, 0.0041, 0.0941], ["Si", 0.7552, 0.2467, 0.0929], ["Si", 0.4973, 0.5051, 0.0922], ["Si", 0.7487, 0.7522, 0.091], ["Si", 0.1255, 0.3829, 0.0421], ["Si", 0.371, 0.1294, 0.0482], ["Si", 0.1159, 0.8728, 0.0443], ["Si", 0.3723, 0.6254, 0.0431], ["Si", 0.631, 0.3796, 0.0515], ["Si", 0.8776, 0.1287, 0.0412], ["Si", 0.6264, 0.8885, 0.0472], ["Si", 0.8721, 0.6241, 0.0447], ["Si", 0.9809, 0.2797, 0.9954], ["Si", 0.2602, 0.988, 0.0037], ["Si", 0.0112, 0.7265, 0.9966], ["Si", 0.2302, 0.5252, 0.9919], ["Si", 0.5177, 0.2449, 0.0086], ["Si", 0.7205, 0.0342, 0.9961], ["Si", 0.4782, 0.784, 0.0058], ["Si", 0.765, 0.4773, 0.9997], ["Zr", 0.2488, 0.6007, 0.8798], ["Zr", 0.9276, 0.74, 0.8796], ["O", 0.2365, 0.7129, 0.8157], ["O", 0.2368, 0.6964, 0.513], ["Hf", 0.2594, 0.0436, 0.7993], ["Zr", 0.6155, 0.2848, 0.6741], ["O", 0.7641, 0.9116, 0.7964], ["O", 0.0228, 0.2305, 0.5785], ["O", 0.3711, 0.8866, 0.9884], ["Zr", 0.9455, 0.624, 0.5714], ["O", 0.2682, 0.494, 0.9394], ["Zr", 0.1682, 0.1603, 0.9035], ["O", 0.4486, 0.1937, 0.6676], ["O", 0.065, 0.2094, 0.7094], ["O", 0.3268, 0.3929, 0.7105], ["O", 0.9685, 0.5752, 0.5064], ["O", 0.93, 0.8013, 0.5769], ["O", 0.4735, 0.534, 0.8856], ["Zr", 0.832, 0.9033, 0.6219], ["O", 0.4436, 0.948, 0.6306], ["Hf", 0.3478, 0.3903, 0.7796], ["O", 0.9828, 0.665, 0.7272], ["O", 0.9547, 0.9141, 0.8678], ["O", 0.2418, 0.4792, 0.821], ["O", 0.2098, 0.6207, 0.7361], ["O", 0.245, 0.2546, 0.6253], ["O", 0.4314, 0.5569, 0.7518], ["O", 0.3822, 0.8729, 0.4814], ["O", 0.097, 0.0011, 0.7754], ["Zr", 0.3784, 0.9203, 0.912], ["O", 0.0422, 0.0175, 0.5081], ["O", 0.7343, 0.9925, 0.9435], ["O", 0.067, 0.611, 0.8692], ["O", 0.6614, 0.833, 0.5973], ["Hf", 0.3732, 0.1162, 0.6116], ["O", 0.9931, 0.9957, 0.6391], ["O", 0.3798, 0.9154, 0.7799], ["O", 0.6487, 0.2538, 0.6028], ["O", 0.1385, 0.8392, 0.694], ["Zr", 0.6081, 0.6416, 0.9117], ["O", 0.2224, 0.0107, 0.5939], ["O", 0.7818, 0.1353, 0.8571], ["Zr", 0.6159, 0.5269, 0.7725], ["O", 0.0215, 0.4312, 0.7688], ["O", 0.3973, 0.3689, 0.4778], ["Zr", 0.2744, 0.6187, 0.5739], ["O", 0.1776, 0.7487, 0.6127], ["O", 0.3926, 0.7623, 0.6903], ["O", 0.8933, 0.9513, 0.7243], ["O", 0.5429, 0.8892, 0.8752], ["O", 0.7501, 0.6872, 0.8752], ["Zr", 0.5773, 0.8943, 0.8039], ["Hf", 0.8495, 0.7786, 0.7508], ["O", 0.1066, 0.5129, 0.5745], ["O", 0.7649, 0.5802, 0.5924], ["Hf", 0.6631, 0.2376, 0.8098], ["O", 0.5586, 0.5023, 0.5181], ["O", 0.2467, 0.0462, 0.6843], ["O", 0.2236, 0.0258, 0.9514], ["O", 0.3007, 0.7546, 0.9059], ["Zr", 0.7792, 0.5923, 0.6673], ["O", 0.458, 0.3267, 0.9682], ["O", 0.5918, 0.445, 0.7107], ["Zr", 0.9001, 0.3245, 0.7379], ["O", 0.3368, 0.4372, 0.5652], ["O", 0.6898, 0.533, 0.9561], ["Zr", 0.2703, 0.8796, 0.6464], ["O", 0.606, 0.1916, 0.7433], ["O", 0.5329, 0.7575, 0.9552], ["O", 0.6268, 0.1526, 0.991], ["O", 0.2109, 0.2525, 0.5133], ["O", 0.8718, 0.8703, 0.4746], ["O", 0.2729, 0.0149, 0.8652], ["Zr", 0.1672, 0.3402, 0.5705], ["Zr", 0.038, 0.0563, 0.5732], ["O", 0.293, 0.2089, 0.769], ["Zr", 0.9227, 0.0523, 0.8271], ["Hf", 0.6251, 0.0671, 0.8942], ["Zr", 0.4336, 0.5483, 0.6778], ["O", 0.5693, 0.0064, 0.5128], ["O", 0.4585, 0.1898, 0.5598], ["Zr", 0.6683, 0.1133, 0.5559], ["O", 0.8703, 0.3785, 0.982], ["O", 0.9369, 0.7161, 0.807], ["Zr", 0.0583, 0.016, 0.7055], ["O", 0.8338, 0.4335, 0.6907], ["O", 0.6912, 0.0001, 0.6575], ["O", 0.5669, 0.0756, 0.8227], ["O", 0.831, 0.0407, 0.5711], ["O", 0.0667, 0.1523, 0.8485], ["O", 0.514, 0.3747, 0.8066], ["O", 0.4679, 0.0797, 0.9255], ["Zr", 0.251, 0.2339, 0.6955], ["O", 0.5926, 0.6527, 0.658], ["O", 0.123, 0.6296, 0.9868], ["Zr", 0.4512, 0.3503, 0.9025], ["Zr", 0.0808, 0.5975, 0.7888], ["O", 0.8378, 0.1652, 0.7738], ["Zr", 0.6226, 0.6794, 0.5638], ["Zr", 0.7292, 0.0574, 0.7243], ["O", 0.0518, 0.2307, 0.9502], ["Zr", 0.1159, 0.6559, 0.6763], ["O", 0.7977, 0.7803, 0.6752], ["O", 0.5146, 0.4302, 0.6305], ["O", 0.7043, 0.2346, 0.5089], ["O", 0.6026, 0.9042, 0.7306], ["O", 0.598, 0.2606, 0.88], ["O", 0.445, 0.6803, 0.581], ["Hf", 0.3529, 0.7289, 0.7655], ["O", 0.2959, 0.2749, 0.8825], ["O", 0.9634, 0.6022, 0.6413], ["O", 0.7293, 0.6419, 0.7409], ["O", 0.7513, 0.3952, 0.7848], ["Zr", 0.5104, 0.3699, 0.5669], ["O", 0.9509, 0.7582, 0.9481], ["O", 0.6975, 0.7215, 0.5048], ["O", 0.8771, 0.3738, 0.4748], ["Zr", 0.5741, 0.8424, 0.6655], ["O", 0.7846, 0.2065, 0.6875], ["O", 0.2701, 0.5594, 0.6468], ["O", 0.5268, 0.7124, 0.7988]]}, "structure_after_r2scan": {"lattice_angstrom": [[10.88, 0.0, 0.0], [0.0, 10.88, 0.0], [0.0, 0.0, 29.392]], "sites_fractional": [["Si", 0.9785, 0.9657, 0.4606], ["Si", 0.2742, 0.2772, 0.4644], ["Si", 0.9627, 0.489, 0.4604], ["Si", 0.2786, 0.7634, 0.4663], ["Si", 0.4861, 0.9703, 0.4665], ["Si", 0.7724, 0.2703, 0.4599], ["Si", 0.4959, 0.473, 0.4651], ["Si", 0.763, 0.7696, 0.4588], ["Si", 0.1276, 0.3852, 0.4203], ["Si", 0.3748, 0.1207, 0.4224], ["Si", 0.13, 0.8649, 0.4186], ["Si", 0.3848, 0.6227, 0.4204], ["Si", 0.6289, 0.3726, 0.4148], ["Si", 0.8789, 0.1206, 0.4178], ["Si", 0.6217, 0.8772, 0.4149], ["Si", 0.8662, 0.6258, 0.4124], ["Si", 0.0043, 0.2522, 0.3723], ["Si", 0.2495, 0.9994, 0.3724], ["Si", 0.002, 0.7482, 0.3698], ["Si", 0.2527, 0.5039, 0.3717], ["Si", 0.4971, 0.2448, 0.3717], ["Si", 0.7498, 0.0027, 0.37], ["Si", 0.5011, 0.7474, 0.3701], ["Si", 0.7461, 0.4993, 0.3677], ["Si", 0.125, 0.125, 0.3239], ["Si", 0.375, 0.375, 0.3239], ["Si", 0.125, 0.625, 0.3239], ["Si", 0.375, 0.875, 0.3239], ["Si", 0.625, 0.125, 0.3239], ["Si", 0.875, 0.375, 0.3239], ["Si", 0.625, 0.625, 0.3239], ["Si", 0.875, 0.875, 0.3239], ["Si", 0.0, 0.0, 0.2776], ["Si", 0.25, 0.25, 0.2776], ["Si", 0.0, 0.5, 0.2776], ["Si", 0.25, 0.75, 0.2776], ["Si", 0.5, 0.0, 0.2776], ["Si", 0.75, 0.25, 0.2776], ["Si", 0.5, 0.5, 0.2776], ["Si", 0.75, 0.75, 0.2776], ["Si", 0.125, 0.375, 0.2313], ["Si", 0.375, 0.125, 0.2313], ["Si", 0.125, 0.875, 0.2313], ["Si", 0.375, 0.625, 0.2313], ["Si", 0.625, 0.375, 0.2313], ["Si", 0.875, 0.125, 0.2313], ["Si", 0.625, 0.875, 0.2313], ["Si", 0.875, 0.625, 0.2313], ["Si", 0.0, 0.25, 0.1851], ["Si", 0.25, 0.0, 0.1851], ["Si", 0.0, 0.75, 0.1851], ["Si", 0.25, 0.5, 0.1851], ["Si", 0.5, 0.25, 0.1851], ["Si", 0.75, 0.0, 0.1851], ["Si", 0.5, 0.75, 0.1851], ["Si", 0.75, 0.5, 0.1851], ["Si", 0.125, 0.125, 0.1388], ["Si", 0.375, 0.375, 0.1388], ["Si", 0.125, 0.625, 0.1388], ["Si", 0.375, 0.875, 0.1388], ["Si", 0.625, 0.125, 0.1388], ["Si", 0.875, 0.375, 0.1388], ["Si", 0.625, 0.625, 0.1388], ["Si", 0.875, 0.875, 0.1388], ["Si", 0.9978, 0.0015, 0.0906], ["Si", 0.2454, 0.2547, 0.0916], ["Si", 0.0004, 0.5004, 0.0915], ["Si", 0.2481, 0.7489, 0.0912], ["Si", 0.4984, 0.002, 0.0941], ["Si", 0.756, 0.2454, 0.0931], ["Si", 0.4986, 0.5036, 0.0925], ["Si", 0.7501, 0.7506, 0.0912], ["Si", 0.1256, 0.3797, 0.0419], ["Si", 0.3718, 0.1269, 0.0484], ["Si", 0.1157, 0.8705, 0.0444], ["Si", 0.373, 0.6223, 0.0431], ["Si", 0.6312, 0.3776, 0.0515], ["Si", 0.8782, 0.1265, 0.0411], ["Si", 0.6279, 0.8856, 0.047], ["Si", 0.8719, 0.6215, 0.0443], ["Si", 0.9814, 0.2763, 0.9953], ["Si", 0.2625, 0.9837, 0.0046], ["Si", 0.0121, 0.7235, 0.9968], ["Si", 0.2293, 0.523, 0.9929], ["Si", 0.5193, 0.2408, 0.0093], ["Si", 0.7214, 0.0316, 0.9967], ["Si", 0.48, 0.7801, 0.0063], ["Si", 0.7664, 0.4726, 0.0], ["Zr", 0.2463, 0.5903, 0.8802], ["Zr", 0.9236, 0.73, 0.8804], ["O", 0.2288, 0.7041, 0.8153], ["O", 0.2333, 0.6928, 0.5123], ["Hf", 0.2453, 0.0373, 0.8014], ["Zr", 0.6066, 0.2776, 0.6731], ["O", 0.7572, 0.899, 0.7969], ["O", 0.0171, 0.2204, 0.5783], ["O", 0.3723, 0.882, 0.9884], ["Zr", 0.9344, 0.6155, 0.5709], ["O", 0.2662, 0.4877, 0.9403], ["Zr", 0.1674, 0.1517, 0.904], ["O", 0.4416, 0.184, 0.6665], ["O", 0.0594, 0.2006, 0.7092], ["O", 0.3245, 0.3811, 0.7108], ["O", 0.964, 0.5733, 0.506], ["O", 0.9229, 0.793, 0.577], ["O", 0.4745, 0.5195, 0.8858], ["Zr", 0.8219, 0.8947, 0.6211], ["O", 0.4361, 0.9407, 0.6304], ["Hf", 0.3429, 0.3799, 0.78], ["O", 0.9762, 0.6569, 0.7275], ["O", 0.9495, 0.905, 0.8671], ["O", 0.2397, 0.4718, 0.8213], ["O", 0.2034, 0.6131, 0.736], ["O", 0.2375, 0.2452, 0.6252], ["O", 0.4255, 0.5479, 0.7519], ["O", 0.3798, 0.8694, 0.4815], ["O", 0.0869, 0.9876, 0.7748], ["Zr", 0.3803, 0.9134, 0.9128], ["O", 0.0386, 0.0144, 0.5076], ["O", 0.7365, 0.9894, 0.944], ["O", 0.0639, 0.6027, 0.87], ["O", 0.6522, 0.824, 0.5973], ["Hf", 0.3662, 0.1079, 0.6104], ["O", 0.9825, 0.9871, 0.6393], ["O", 0.3678, 0.9092, 0.781], ["O", 0.6405, 0.2497, 0.6019], ["O", 0.129, 0.8311, 0.6934], ["Zr", 0.6043, 0.6325, 0.9123], ["O", 0.2149, 0.0018, 0.5942], ["O", 0.7836, 0.127, 0.8559], ["Zr", 0.6099, 0.5179, 0.7723], ["O", 0.0177, 0.4219, 0.7693], ["O", 0.3957, 0.3638, 0.4787], ["Zr", 0.2663, 0.6128, 0.5728], ["O", 0.1727, 0.7405, 0.6132], ["O", 0.3842, 0.7555, 0.6908], ["O", 0.8848, 0.9425, 0.7244], ["O", 0.5455, 0.8852, 0.8754], ["O", 0.7474, 0.6752, 0.8757], ["Zr", 0.5701, 0.8879, 0.8035], ["Hf", 0.8446, 0.7701, 0.7519], ["O", 0.0972, 0.5058, 0.5746], ["O", 0.7541, 0.5728, 0.5927], ["Hf", 0.6617, 0.2295, 0.8092], ["O", 0.5538, 0.4981, 0.5182], ["O", 0.2392, 0.0368, 0.6848], ["O", 0.2255, 0.0206, 0.952], ["O", 0.3115, 0.7443, 0.9027], ["Zr", 0.7704, 0.5844, 0.6682], ["O", 0.4586, 0.3204, 0.9683], ["O", 0.5914, 0.4399, 0.7093], ["Zr", 0.8959, 0.3172, 0.7377], ["O", 0.3275, 0.4313, 0.5647], ["O", 0.6889, 0.5263, 0.9563], ["Zr", 0.2638, 0.8719, 0.6467], ["O", 0.5996, 0.1853, 0.7422], ["O", 0.5342, 0.7529, 0.9554], ["O", 0.6274, 0.1494, 0.9905], ["O", 0.2067, 0.2482, 0.5129], ["O", 0.8694, 0.8679, 0.4743], ["O", 0.273, 0.0047, 0.8665], ["Zr", 0.1587, 0.3332, 0.5701], ["Zr", 0.0299, 0.0463, 0.573], ["O", 0.2846, 0.1994, 0.7696], ["Zr", 0.9219, 0.0403, 0.8255], ["Hf", 0.6279, 0.0592, 0.8939], ["Zr", 0.4242, 0.5404, 0.6779], ["O", 0.5665, 0.0024, 0.512], ["O", 0.4523, 0.183, 0.5594], ["Zr", 0.6637, 0.1107, 0.5545], ["O", 0.8714, 0.3751, 0.9813], ["O", 0.9337, 0.7084, 0.8076], ["Zr", 0.0494, 0.007, 0.705], ["O", 0.8364, 0.4286, 0.6904], ["O", 0.6827, 0.994, 0.6567], ["O", 0.5671, 0.0685, 0.8215], ["O", 0.824, 0.0323, 0.5708], ["O", 0.0751, 0.1343, 0.8459], ["O", 0.5104, 0.3642, 0.8053], ["O", 0.4692, 0.0758, 0.9239], ["Zr", 0.2459, 0.2235, 0.6954], ["O", 0.5828, 0.6455, 0.6592], ["O", 0.1255, 0.6299, 0.9853], ["Zr", 0.452, 0.3374, 0.9028], ["Zr", 0.0766, 0.5894, 0.7892], ["O", 0.8329, 0.1553, 0.7724], ["Zr", 0.6147, 0.6723, 0.5623], ["Zr", 0.7219, 0.0518, 0.7228], ["O", 0.0506, 0.2261, 0.9495], ["Zr", 0.1081, 0.6474, 0.6761], ["O", 0.7852, 0.7733, 0.6751], ["O", 0.5023, 0.4222, 0.6303], ["O", 0.7031, 0.2303, 0.5076], ["O", 0.5936, 0.901, 0.7303], ["O", 0.6004, 0.2529, 0.8787], ["O", 0.4374, 0.6716, 0.5806], ["Hf", 0.3461, 0.7223, 0.7659], ["O", 0.2944, 0.266, 0.8821], ["O", 0.9541, 0.5986, 0.6411], ["O", 0.7245, 0.6341, 0.7419], ["O", 0.7476, 0.3869, 0.7837], ["Zr", 0.5006, 0.3645, 0.5663], ["O", 0.9502, 0.7541, 0.9482], ["O", 0.6973, 0.7158, 0.5048], ["O", 0.8769, 0.3704, 0.4749], ["Zr", 0.5665, 0.835, 0.6658], ["O", 0.7759, 0.2018, 0.6863], ["O", 0.2617, 0.5499, 0.6468], ["O", 0.5185, 0.7056, 0.7987]]}, "definitions": "The barrier for holes is the channel's valence edge less the insulator's, and that for electrons is the insulator's conduction edge less the channel's. By our own rule, the glass's valence edge passes over one filled level for every 20 anions, which in oxides usually puts it 0.2 to 0.7 eV under the highest, and with nitrogen can put it further. Its conduction edge passes over up to as many empty levels that are spread over fewer than ten atoms.", "run_times": ["r²SCAN and HSE06 on the channel's crystal in our DFT code (8 atoms): 26 s on 16 vCPUs (Intel Xeon).", "melt, quench and vibrations of the glass with PET-MAD, 6 runs (105 atoms): 776 to 2,480 s each on 4 vCPUs (AMD EPYC, Intel Xeon).", "r²SCAN relaxation of the glass in our DFT code, 6 runs (105 atoms): 126 to 591 s each on 16 vCPUs (AMD EPYC, Intel Xeon).", "levels of the glass in our DFT code, once with HSE06 and twice with dielectric-dependent PBE0, 6 runs (105 atoms): 230 to 538 s each on 16 vCPUs (AMD EPYC, Intel Xeon).", "melt and quench of the insulator on the channel with PET-MAD, 10 runs (209 atoms): 1,009 to 3,048 s each on 16 vCPUs (AMD EPYC).", "r²SCAN relaxation of the stack in our DFT code, 10 runs (209 atoms): 122 to 432 s each on 16 vCPUs (AMD EPYC, Intel Xeon)."]}